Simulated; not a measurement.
{"formula": "TlLuTe2", "space_group": "R-3m", "property": "infrared spectrum", "method": {"name": "r²SCAN+rVV10, from the harmonic vibrations at Γ and the Born charges, with the response to a field in r²SCAN", "program": "dft", "known_error": "In our tests of r²SCAN on 200 measured infrared and Raman lines of 41 crystals, half of the frequencies were within 1.6% and nine in ten within 7%, soft ones worst, but no intensity was compared with a measurement."}, "notes": ["By symmetry, the optical modes are A1g + Eg, seen in Raman spectra alone; and 2A2u + 2Eu, seen in infrared spectra alone.", "Only a few kinds of bond are examined in naming a mode's motion, so it may also stretch others.", "The lines are at their harmonic, transverse frequencies. Stability away from Γ wasn't calculated. Intensities are areas, averaged over directions and for a mole of the formula as it's written. A relative one has the largest as 100, and is null where symmetry forbids the line. Brackets give the direction of the field that is absorbed. Only the main shares of the kinetic energy are given.", "The values leave out spin–orbit coupling.", "The remaining notes are on the crystal's structure and ground state.", "Without spin–orbit coupling, a narrow gap in r²SCAN+rVV10 of a compound of Sb, Te, Hg or Tl can be too wide as well as too narrow.", "With spin–orbit coupling a gap in r²SCAN+rVV10 is usually too narrow, so it needn't be nearer the real one than the gap without."], "values": {"infrared_active_lines": 4, "strongest_line_cm-1": 107, "its_intensity_km_per_mol": 476, "total_intensity_km_per_mol": 726, "highest_polar_longitudinal_frequency_cm-1": 160, "lines": [{"frequency_cm-1": 43, "symmetry": "Eu (⊥ c)", "relative_intensity": 5, "raman_active": false, "kinetic_energy": "Tl 67%, Lu 18%"}, {"frequency_cm-1": 62, "symmetry": "A2u (∥ c)", "relative_intensity": 24, "raman_active": false, "kinetic_energy": "Tl 66%, Te 29%"}, {"frequency_cm-1": 98, "symmetry": "Eg", "relative_intensity": null, "raman_active": true, "kinetic_energy": "Te 100%"}, {"frequency_cm-1": 107, "symmetry": "Eu (⊥ c)", "relative_intensity": 100, "raman_active": false, "kinetic_energy": "Lu 55%, Te 45%", "motion": "stretches Lu–Te"}, {"frequency_cm-1": 123, "symmetry": "A1g", "relative_intensity": null, "raman_active": true, "kinetic_energy": "Te 100%"}, {"frequency_cm-1": 141, "symmetry": "A2u (∥ c)", "relative_intensity": 23, "raman_active": false, "kinetic_energy": "Lu 67%, Te 31%", "motion": "stretches Lu–Te"}]}, "structure": {"cell": {"a": 4.336, "c": 24.289}, "sites": [["Tl", "3a", 0, 0, 0], ["Lu", "3b", 0, 0, 0.5], ["Te", "6c", 0, 0, 0.2369]], "relaxed_in": "r²SCAN+rVV10", "starting_structure": "a calculated one from the Materials Project"}, "ground_state": {"method": "r²SCAN+rVV10", "program": "dft", "energy_above_hull_meV_per_atom": 0, "magnetic_order": "none"}, "notes_on_the_results": {"notes": ["The Born charges, as means over directions and each element's atoms, are 2.28 for Tl, 3.68 for Lu and −2.98 for Te. A line's dipole needn't follow from the mean Born charges, since their principal values run from 1.76 to 3.32 for Tl and from 2.62 to 4.21 for Lu."]}, "run_times": {"this_property": ["r²SCAN+rVV10 finite-difference Γ-point phonons with their ground state (4 atoms, 108 k-points): 12 s on 16 vCPUs (AMD EPYC).", "r²SCAN DFPT permittivity and Born charges with their ground state (4 atoms, 108 k-points, 500-point k-mesh for the density and further k-points of its own for the field's response): 81 s on 4 vCPUs (Intel Xeon Platinum 8488C).", "Together these used 8.6 vCPU-minutes."]}}